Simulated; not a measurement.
{"formula": "LuNi4Sn", "space_group": "F-43m", "property": "optical response and colour of a metal", "method": {"name": "r²SCAN", "program": "dft", "known_error": "In our tests on 21 metals, its reflectance near 633 nm missed the measured one by 4 percentage points in the median, but by 19 to 28 in copper, TiN and AuAl₂, and in an earlier test by 38 in VN."}, "notes": ["The spectrum is that of independent particles, without local fields or spin–orbit coupling. The free electrons' damping isn't calculated, but taken as 0.1 eV. The transitions between bands are smeared by 0.1 eV, and their lifetimes, which would smooth peaks and dips, are left out.", "A reflectance is a flat surface's at normal incidence, and the colour is that of its mirror reflection in daylight. They and ε are means over polarisations. The film is free-standing and has that mean ε, and the sunlight is AM1.5G. The sphere is far smaller than the wavelength, and a value for a range is a mean over photon energy. The dip is the lowest clear local minimum from 390 to 750 nm, and its place is only rough.", "The lowest plasmon is taken as the first energy at which ε₁ rises through zero with an ε₂ under 2, or under 5 if that zero is sharp. The strongest peak of energy loss can lie far higher. Over 8 eV ε₁ often grazes zero, so the plasmon can be many eV wide, and another zero could have counted. Its energy hasn't been tested against measurement."], "values": {"unscreened_plasma_energy_of_free_electrons_eV": 3.08, "lowest_plasmon_eV": 15.24, "interband_onset_eV": null, "reflectance_percent": {"450 nm": 52, "550 nm": 51, "633 nm": 49, "650 nm": 48}, "permittivity_at_633_nm": {"ε1": 4.9, "ε2": 19}, "dip_in_reflectance": {"wavelength_nm": 400, "reflectance_percent": 44}, "interband_ε2": {"0.5 eV": 77, "0.75 eV": 52, "1 eV": 35, "1.25 eV": 35, "1.5 eV": 15, "2 eV": 19, "3 eV": 13, "5 eV": 10}, "colour_CIELAB": {"L*": 77, "a*": -2, "b*": -1, "C*": 2}, "sunlight_absorbed_by_an_opaque_piece_percent": 42, "daylight_through_a_10_nm_film_percent": 22, "absorption_of_a_small_sphere_in_water_um2_per_um3": {"400 to 700 nm": 14, "700 to 1350 nm": 6.4}, "mean_interband_ε2_from_800_to_2500_nm": 41}, "structure": {"cell": {"a": 6.927}, "sites": [["Lu", "4a", 0, 0, 0], ["Ni", "16e", 0.6246, 0.6246, 0.6246], ["Sn", "4c", 0.25, 0.25, 0.25]], "relaxed_in": "r²SCAN", "starting_structure": "a measured one from the Crystallography Open Database"}, "ground_state": {"method": "r²SCAN", "program": "dft", "energy_above_hull_meV_per_atom": 8, "magnetic_order": "none"}, "notes_on_the_results": {"notes": ["The DFT code found the electrons' ground state again for the spectrum, with its own PAW datasets, at the structure that an earlier build had relaxed. The spectrum's ε₁ includes, at each photon energy, the part from the empty bands above those that are summed, and from the atoms' cores where their datasets allow that.", "The mean ε₁ first rises through zero at 1.64 eV, but with an ε₂ of 14 that is too damped to count as a plasmon. The lowest zero that is sharp, or has little loss, is the plasmon at 15.24 eV.", "Up to 8 eV, the mean ε₂ of the transitions between bands has local peaks of 20 at 2.3 eV and 9.3 at 5.8 eV. It is already over 1 at 0.3 eV, the lowest energy that is looked at, so no onset is given. A clear window, in which it stays under 1 just above the plasmon, is looked for only where the plasmon lies under 5 eV.", "Between 0.5 and 5 eV, a small sphere of it in water absorbs with its most prominent peak at 1.59 eV, where its cross-section for each volume is 12 μm² per μm³ and ε is −2.3 + 14i. By 5 eV that cross-section has risen further, to 52. The sphere's plasmon needs ε₁ near −3.5 and a small ε₂."]}, "run_times": {"this_property": ["r²SCAN single point with independent-particle optics (6 atoms, 9×9×9 k-mesh, 52 empty bands, k·p interpolation between the k-points): 14 s on 16 vCPUs (Intel Xeon)."]}}